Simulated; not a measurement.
{"formula": "GaI2", "space_group": "C2/m", "property": "refractive index and optical absorption", "method": {"name": "r²SCAN+rVV10 by independent particles, moved to HSE06's gap, without excitons, local fields, phonons or spin–orbit coupling", "program": "dft", "known_error": "In our tests on 54 crystals with direct gaps over 1.2 eV, it missed the refractive index measured below the gap by 3% on average, while Abbe numbers were about a quarter too high, and absorption near the edge was often only half the measured."}, "notes": ["Local fields would lower the index and the absorption most for light polarised perpendicular to its chains. If p, d or f levels of I form a band edge, spin–orbit coupling mixes them, which can shrink the spread between polarisations.", "The onsets share the error of HSE06's gap. In our tests on 31 oxides and halides of Zn, Cd, Ga, In, Ge, Sn or Sb, HSE06's gap was nearly always narrower than the measured one, by 0.55 eV on average.", "Coordinates of k are in the reciprocal axes of the conventional cell.", "The remaining notes are on the crystal's structure and ground state.", "The gap of a halide in r²SCAN+rVV10 is typically 25 to 35% too narrow, by our tests."], "caution": "Some of these results are doubtful; see the notes after them.", "structure": {"cell": {"a": 10.483, "b": 8.873, "c": 5.319, "beta": 99.11}, "sites": [["Ga", "4i", 0.069, 0, 0.3379], ["I", "4g", 0, 0.2221, 0], ["I", "4i", 0.311, 0, 0.4689]], "relaxed_in": "r²SCAN+rVV10", "starting_structure": "a guess, made by putting other elements into another crystal's structure, and relaxing or resizing it with learned potentials"}, "values": {"refractive_index_at_long_wavelengths": 2.21, "electronic_permittivity": 4.86, "refractive_index_at_589_nm": 2.39, "refractive_index_at_589_nm_by_polarisation": {"along b": 2.25, "at 31° from c": 2.43, "at 40° from a": 2.47}, "birefringence_at_long_wavelengths": 0.182, "birefringence_at_589_nm": 0.218, "abbe_number": null, "onset_of_direct_absorption_at_1_per_μm_eV": 2.5, "onset_above_band_gap_eV": 0.18, "onset_of_direct_absorption_at_10_per_μm_eV": 3.08, "direct_absorption_at_589_nm_per_μm": 0, "efficiency_of_an_ideal_solar_cell_0.5_μm_thick_by_direct_absorption_percent": 11.3}, "ground_state": {"method": "r²SCAN+rVV10", "program": "dft", "energy_above_hull_meV_per_atom": 0, "magnetic_order": "none"}, "notes_on_the_results": {"notes": ["Every transition is moved up by 0.51 eV, which makes the least direct gap 2.49 eV, as in HSE06. The band gap in HSE06 is 2.32 eV, and without phonons nothing is absorbed between the two.", "The transition across r²SCAN+rVV10's least direct gap, at a point near k = (0.5, 0.03, −0.25), is allowed: its Kane energy 2|p|²/m is 1.92 eV, as a mean over polarisations.", "Some polarisation reaches 1 per μm at 2.49 eV, and at 2.94 eV all of them do, a spread of 0.46 eV. The first polarisation lies at 31° from c and the last at 43° from a, 87° apart.", "Up to 9 eV, the mean ε₂, smoothed by 0.1 eV, has peaks of 3.6 at 3.8 eV, 6.4 at 5.3 eV, 6.0 at 7.1 eV and 5.5 at 8.3 eV.", "The mean index rises by 0.2543 from 656 to 486 nm, for an Abbe number of 5.5, which doesn't count, since the crystal absorbs at or near those wavelengths.", "Sunlight (AM1.5G) offers 8.7 mA/cm² above the band gap of 2.32 eV, of which a film 500 nm thick on a mirror, with no reflection at its front, absorbs 6.1 by direct transitions. With only the radiative loss of a perfect absorber with that gap, a film's efficiency would be 11.3%.", "Spin–orbit coupling, which is left out, narrows the least direct gap by 0.13 eV, and may move the onsets by as much."]}, "run_times": {"this_property": ["HSE06 single point with band energies (6 atoms, 50 k-points, bands at 6 k-points): 16 s on 16 vCPUs (Intel Xeon).", "r²SCAN+rVV10 single point with independent-particle optics (6 atoms, 64 k-points, 89 bands, k·p interpolation between the k-points): 63 s on 4 vCPUs (Intel Xeon).", "r²SCAN+rVV10 single point with independent-particle optics (6 atoms, 64 k-points, 1 k-point for the optics, 14 empty bands): 59 s on 4 vCPUs (Intel Xeon).", "Together these used 12 vCPU-minutes."]}}